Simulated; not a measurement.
{"material": "amorphous SiO₂/largely crystalline HfO₂ with an oxide layer of 50% Gd and 50% Sm", "family": "dipole layers between amorphous silica and largely crystalline hafnia", "design": {"dopant": "Sm", "codopant": "Gd", "share": 50}, "added_cations_1e14_per_cm2": {"Gd": 3.63, "Sm": 3.63}, "method": "Learned potentials made this structure. NEP89 quenched the two films, and PET-MAD relaxed them, and then, with every mass set to 25 u, melted the middle of the stack at 5000 K, held it at 3200 K for 4.5 ps, cooled it to 1400 K in 9 ps and then to 100 K, and relaxed it. r²SCAN in VASP at 420 eV (PAW, Γ point, dipole correction) then relaxed it for up to 12 steps, towards 0.12 eV/Å. Atoms tagged 0 stayed where the potentials put them, and those tagged 2 moved as one body. A threshold shift is the vacuum step of a blank, which is the same stack with a layer of HfO₂, less this stack's. The learned potential is poor for open 4f shells, so it melted Y in place of Gd, and only the DFT relaxation tells the two apart. There Gd is trivalent, with its 4f electrons held in the core, so their levels are left out of the gap. The learned potential is poor for open 4f shells, so it melted Y in place of Sm, and only the DFT relaxation tells the two apart. There Sm is trivalent, with its 4f electrons held in the core, so their levels are left out of the gap. Our DFT code has no PAW file of Eu, Gd or Yb with 4f in the core, so VASP calculated these cells. The undoped ones are our DFT code's.", "check_against_measurements": "This method missed its check: for six elements, differences between mean shifts were 0.32 V off, where 0.25 was allowed and predicting no change gives 0.44. That supports a large change's direction, and not its size. The other quantities are unchecked. Measured with Gd alone, in other stacks: about −0.35 V from a cap of unknown dose, though +0.11 V without the gate's silicon overlayer (Caraveo-Frescas et al., Applied Physics Letters, 2012). No measured shift was compared for Sm.", "limits": "There is no silicon channel, gate metal or fixed charge, and the layer was put at the interface by hand. The potentials have no explicit long-range electrostatics. PET-MAD's energies favour large dipoles more than r²SCAN's do, so it probably exaggerates differences between layers. The slab's free faces can set its gap. The melt's height is fixed by an assumed volume for each oxide, which the added thickness mostly repeats.", "note": "This is one small glass. Its step scatters from glass to glass by 0.6 to 1.2 V, depending on the layer, so only the mean of many is a prediction. A state's shares are of its weight inside VASP's PAW spheres, and another division would give other shares.", "caution": "Some of these results are doubtful; see the notes after them.", "zero_of_the_shifts": "The blank only adds HfO₂ to HfO₂, which should shift nothing, yet its vacuum step lies 0.26 ± 0.05 V from that of the stack with no layer, for an unknown cause. So the zero of these shifts is unsure by about that much, and those from the blank were mostly more negative than the measured ones.", "threshold_shift_of_all_cells_V": {"mean": -0.564, "standard_error": 0.083, "cells": 127, "mean_from_the_stack_with_no_layer": -0.296}, "r2SCAN": {"vacuum_step_hafnia_less_silica_eV": -1.716, "slab_gap_eV": 4.001, "highest_filled_state_shares": {"Si": 0.01, "O": 0.95, "Hf": 0.01, "Gd": 0.02, "Sm": 0.01}, "lowest_empty_state_shares": {"Si": 0.0, "O": 0.15, "Hf": 0.84, "Gd": 0.0, "Sm": 0.0}, "threshold_shift_V": 0.312, "largest_force_left_eV_per_angstrom": 0.688, "dopants": {"Gd": {"effective_coordination_number": 5.63, "oxygen_bond_angstrom": 2.304, "share_of_its_oxygens_on_Si": 0.5, "share_of_its_oxygens_on_Hf": 0.61}, "Sm": {"effective_coordination_number": 5.59, "oxygen_bond_angstrom": 2.33, "share_of_its_oxygens_on_Si": 0.29, "share_of_its_oxygens_on_Hf": 0.79}}, "Si_O_Si_bridges": 43, "oxygens_on_one_Si": 12, "O_O_bonds": 0}, "structure_from_the_learned_potentials": {"cell_angstrom": [10.5, 10.5, 29.0], "elements": "Si O Si O O Si Si O Si O O O O Si O Si O O O O Si O Si O O Si Si Si O O O O Si O O Si O O O Si O O O Si O Si O O O O O O O Si Si O O O O O O O Si Si Si O Si O O Si O O O Hf O O O Hf Hf O Hf O O O O O O O O O O Hf O O O Hf O O O Hf O O O O O Hf O O O Hf O Hf O Hf Hf O Hf O O O O O Hf Hf O Hf Hf O O O Hf O Hf Hf O O Hf O O O Hf O Hf Hf Gd O O O Gd O O O Sm Gd O O O Sm Sm O Sm O O Gd", "tags": "00001100011011111111101000011110101011010100110101001100111000000000110012211121221212212221111111212211222122122122121112221111221221122122211111111111111111111111", "positions_angstrom": [[4.75, 7.036, 8.533], [2.42, 5.132, 5.787], [0.911, 1.338, 6.052], [9.968, 1.146, 5.283], [9.663, 1.808, 12.765], [7.312, 5.641, 9.198], [4.015, 5.354, 6.164], [6.361, 6.863, 8.743], [9.177, 10.267, 5.716], [8.204, 9.006, 10.531], [8.434, 3.652, 14.274], [8.077, 5.046, 7.885], [2.179, 7.908, 11.897], [7.694, 2.741, 15.476], [6.435, 4.478, 9.88], [8.068, 0.137, 10.597], [1.865, 6.588, 9.401], [7.852, 1.009, 15.441], [4.545, 1.07, 9.381], [9.981, 7.698, 9.279], [2.135, 3.589, 9.472], [4.184, 5.686, 7.773], [3.875, 2.083, 10.476], [8.884, 2.545, 7.997], [4.571, 6.675, 5.376], [6.017, 2.934, 6.139], [1.333, 4.062, 6.38], [8.979, 3.265, 12.769], [7.529, 0.343, 12.126], [6.178, 5.104, 12.518], [2.094, 1.972, 9.839], [9.097, 10.41, 7.356], [0.725, 8.278, 12.626], [2.568, 8.235, 5.396], [3.424, 1.131, 11.775], [8.727, 3.839, 7.024], [1.54, 2.885, 12.999], [7.076, 0.885, 9.571], [7.56, 3.459, 5.935], [9.069, 7.633, 10.587], [10.188, 4.301, 6.387], [7.791, 3.216, 11.698], [1.618, 2.688, 5.546], [0.97, 7.788, 8.748], [1.881, 8.953, 9.522], [1.122, 4.325, 12.338], [4.386, 8.223, 7.472], [1.85, 5.484, 13.143], [6.209, 0.022, 7.391], [9.568, 0.747, 9.881], [0.701, 8.116, 7.214], [10.209, 9.089, 5.195], [1.253, 4.259, 10.673], [2.637, 7.734, 10.359], [6.171, 10.5, 5.761], [0.667, 1.459, 7.651], [8.221, 6.279, 10.388], [0.287, 9.815, 12.333], [4.188, 7.461, 10.02], [5.818, 1.536, 5.3], [7.659, 10.104, 5.186], [1.819, 3.884, 7.902], [4.148, 8.184, 5.85], [5.887, 1.155, 8.501], [1.2, 8.951, 5.91], [4.926, 4.071, 5.747], [9.696, 1.158, 8.242], [5.078, 9.391, 5.26], [9.962, 7.461, 11.947], [6.373, 3.976, 11.419], [1.77, 10.483, 5.921], [5.759, 2.565, 7.71], [1.269, 9.335, 18.097], [4.312, 2.44, 23.39], [0.312, 9.444, 21.802], [6.856, 4.216, 19.979], [6.361, 7.701, 20.189], [5.741, 9.586, 19.647], [6.978, 7.69, 22.287], [4.032, 8.967, 18.706], [4.315, 5.939, 23.389], [3.169, 0.691, 23.812], [7.579, 7.337, 15.514], [5.611, 7.689, 23.76], [6.2, 2.568, 14.601], [0.314, 5.942, 21.801], [5.563, 9.443, 21.803], [8.881, 2.779, 16.71], [0.359, 4.19, 23.756], [8.088, 2.44, 21.998], [8.091, 5.941, 21.996], [2.801, 4.226, 18.464], [1.461, 7.763, 20.111], [6.835, 4.065, 16.248], [3.752, 2.129, 14.639], [5.56, 5.846, 19.66], [6.867, 0.694, 20.249], [9.637, 0.702, 18.953], [8.419, 4.191, 23.81], [7.972, 4.254, 18.048], [5.56, 2.442, 21.803], [3.17, 7.691, 23.811], [6.798, 6.068, 18.107], [9.196, 5.852, 17.576], [0.309, 2.439, 21.799], [9.564, 2.439, 23.386], [3.168, 4.191, 23.814], [3.704, 3.662, 9.898], [5.61, 4.19, 23.759], [9.567, 9.44, 23.39], [4.71, 5.373, 15.072], [9.563, 5.939, 23.387], [0.362, 0.692, 23.759], [8.146, 7.615, 17.365], [1.727, 4.191, 22.286], [2.84, 9.442, 21.999], [8.211, 0.646, 17.516], [5.563, 5.94, 21.802], [1.533, 5.82, 18.119], [3.997, 6.111, 18.42], [1.588, 2.468, 18.09], [8.421, 0.692, 23.814], [4.314, 9.441, 23.388], [6.977, 0.691, 22.288], [4.299, 4.09, 19.886], [2.606, 7.597, 18.318], [0.072, 9.414, 19.707], [4.455, 0.794, 19.665], [2.838, 2.442, 22.001], [2.841, 5.94, 22.0], [5.571, 2.422, 19.612], [5.61, 0.692, 23.761], [1.727, 0.69, 22.284], [0.947, 9.381, 15.989], [1.521, 4.08, 20.134], [8.089, 9.441, 22.006], [1.729, 7.691, 22.285], [1.434, 0.646, 20.174], [8.42, 7.688, 23.813], [0.361, 7.692, 23.758], [6.976, 4.191, 22.285], [9.458, 3.837, 19.365], [4.681, 3.472, 15.815], [0.31, 2.402, 19.658], [9.036, 10.467, 13.836], [9.419, 9.307, 16.625], [2.649, 4.136, 16.176], [0.284, 0.49, 14.908], [2.62, 6.045, 15.042], [2.401, 0.286, 16.229], [5.293, 2.694, 11.458], [6.98, 2.155, 18.156], [6.81, 5.6, 14.524], [1.076, 1.19, 11.623], [4.363, 2.828, 17.713], [0.83, 8.14, 14.23], [9.322, 7.975, 19.239], [2.822, 0.528, 18.344], [5.16, 1.344, 13.162], [7.051, 9.523, 17.996], [10.425, 5.933, 19.522], [9.997, 4.471, 12.472], [2.359, 7.81, 16.329], [1.678, 2.16, 15.323]]}, "structure_after_r2SCAN": {"cell_angstrom": [10.5, 10.5, 29.0], "elements": "Si O Si O O Si Si O Si O O O O Si O Si O O O O Si O Si O O Si Si Si O O O O Si O O Si O O O Si O O O Si O Si O O O O O O O Si Si O O O O O O O Si Si Si O Si O O Si O O O Hf O O O Hf Hf O Hf O O O O O O O O O O Hf O O O Hf O O O Hf O O O O O Hf O O O Hf O Hf O Hf Hf O Hf O O O O O Hf Hf O Hf Hf O O O Hf O Hf Hf O O Hf O O O Hf O Hf Hf Gd O O O Gd O O O Sm Gd O O O Sm Sm O Sm O O Gd", "tags": "00001100011011111111101000011110101011010100110101001100111000000000110012211121221212212221111111212211222122122122121112221111221221122122211111111111111111111111", "positions_angstrom": [[4.75, 7.036, 8.533], [2.42, 5.132, 5.787], [0.911, 1.338, 6.052], [9.968, 1.146, 5.283], [9.699, 1.642, 12.551], [7.278, 5.616, 9.168], [4.015, 5.354, 6.164], [6.361, 6.863, 8.743], [9.177, 10.267, 5.716], [8.253, 8.927, 10.54], [8.603, 3.759, 13.747], [8.077, 5.046, 7.885], [2.19, 7.688, 11.816], [8.134, 2.991, 15.144], [6.364, 4.441, 9.745], [8.089, 0.076, 10.596], [2.013, 6.637, 9.196], [8.548, 1.322, 15.371], [4.486, 0.912, 9.261], [10.027, 7.529, 9.331], [2.296, 3.585, 9.416], [4.184, 5.686, 7.773], [3.875, 1.92, 10.402], [8.884, 2.545, 7.997], [4.571, 6.675, 5.376], [6.017, 2.934, 6.139], [1.333, 4.062, 6.38], [9.072, 3.099, 12.321], [7.558, 0.229, 12.146], [6.291, 4.824, 12.392], [2.068, 2.015, 9.935], [9.097, 10.41, 7.356], [0.714, 8.025, 12.53], [2.568, 8.235, 5.396], [3.523, 0.929, 11.712], [8.727, 3.839, 7.024], [1.663, 2.904, 12.669], [7.037, 0.808, 9.603], [7.56, 3.459, 5.935], [9.065, 7.526, 10.604], [10.188, 4.301, 6.387], [7.84, 2.996, 11.305], [1.618, 2.688, 5.546], [0.97, 7.788, 8.748], [1.826, 8.966, 9.588], [1.197, 4.346, 12.094], [4.386, 8.223, 7.472], [1.626, 5.437, 13.193], [6.209, 0.022, 7.391], [9.549, 0.688, 9.845], [0.701, 8.116, 7.214], [10.209, 9.089, 5.195], [1.72, 4.608, 10.552], [2.676, 7.711, 10.283], [6.171, 10.5, 5.761], [0.667, 1.459, 7.651], [8.138, 6.224, 10.411], [0.144, 9.476, 12.091], [4.245, 7.506, 10.028], [5.818, 1.536, 5.3], [7.659, 10.104, 5.186], [1.819, 3.884, 7.902], [4.148, 8.184, 5.85], [5.887, 1.155, 8.501], [1.2, 8.951, 5.91], [4.926, 4.071, 5.747], [9.696, 1.158, 8.242], [5.078, 9.391, 5.26], [9.912, 7.144, 11.986], [6.405, 3.768, 11.209], [1.77, 10.483, 5.921], [5.759, 2.565, 7.71], [1.995, 9.746, 17.457], [5.076, 2.841, 22.729], [1.076, 9.844, 21.141], [7.548, 4.653, 19.353], [7.099, 8.084, 19.577], [6.417, 9.931, 19.046], [7.742, 8.091, 21.626], [4.769, 9.384, 18.044], [5.079, 6.34, 22.728], [3.933, 1.092, 23.151], [8.283, 8.04, 14.804], [6.375, 8.089, 23.099], [6.582, 2.444, 14.6], [1.078, 6.343, 21.14], [6.327, 9.843, 21.142], [9.496, 3.404, 16.1], [1.123, 4.591, 23.096], [8.852, 2.841, 21.337], [8.855, 6.341, 21.336], [3.458, 4.664, 17.852], [2.229, 8.183, 19.465], [7.284, 4.464, 15.705], [4.139, 2.709, 14.073], [6.287, 6.271, 19.017], [7.738, 1.0, 19.456], [10.374, 1.109, 18.441], [9.183, 4.591, 23.148], [8.656, 4.736, 17.376], [6.324, 2.842, 21.142], [3.934, 8.092, 23.15], [7.462, 6.54, 17.435], [9.85, 6.31, 16.866], [1.073, 2.84, 21.138], [10.328, 2.84, 22.725], [3.932, 4.592, 23.153], [3.888, 3.465, 9.684], [6.374, 4.59, 23.098], [10.331, 9.84, 22.729], [5.161, 5.82, 14.633], [10.327, 6.34, 22.726], [1.126, 1.092, 23.098], [8.85, 8.088, 16.7], [2.491, 4.591, 21.625], [3.604, 9.842, 21.338], [8.662, 1.04, 17.408], [6.327, 6.34, 21.141], [2.231, 6.304, 17.335], [4.65, 6.52, 17.887], [2.156, 2.885, 17.456], [9.185, 1.093, 23.153], [5.078, 9.841, 22.727], [7.741, 1.091, 21.627], [4.994, 4.523, 19.272], [3.353, 8.048, 17.658], [0.86, 9.834, 19.079], [5.254, 1.18, 19.137], [3.602, 2.842, 21.34], [3.605, 6.34, 21.339], [6.186, 2.91, 18.987], [6.374, 1.093, 23.1], [2.491, 1.09, 21.624], [1.635, 9.688, 15.388], [2.216, 4.513, 19.485], [8.853, 9.842, 21.345], [2.493, 8.091, 21.624], [2.188, 1.071, 19.542], [9.184, 8.088, 23.152], [1.125, 8.092, 23.097], [7.74, 4.591, 21.624], [10.125, 4.236, 18.7], [5.193, 3.868, 15.24], [0.975, 2.816, 19.034], [9.236, 10.248, 13.892], [10.134, 9.642, 16.049], [3.233, 4.461, 15.772], [0.958, 0.537, 14.059], [2.925, 6.348, 14.699], [3.037, 0.667, 15.511], [5.354, 2.491, 11.29], [7.585, 2.695, 17.546], [7.314, 6.03, 13.99], [1.175, 0.922, 11.705], [4.918, 3.14, 17.196], [1.09, 8.065, 14.104], [10.042, 8.471, 18.592], [3.6, 1.027, 17.657], [5.394, 1.151, 13.066], [7.675, 9.789, 17.418], [11.106, 6.375, 18.858], [10.09, 4.214, 11.78], [3.218, 8.34, 15.675], [2.091, 2.555, 14.791]]}, "notes_on_the_results": {"known_limit": "Where our DFT code holds a lanthanide's 4f shell in the core, it uses pslibrary's PAW files with an added f projector. That projector was set by agreement with VASP, so a repeat in VASP isn't wholly independent. "}, "run_times": ["melt and quench of 2 cells with the learned potential PET-MAD, 64 runs (164 atoms): 3,923 to 6,856 s each on 4 vCPUs (AMD EPYC).", "r²SCAN relaxation in VASP, 127 runs (164 atoms): 1,276 to 7,498 s each on 16 vCPUs (AMD EPYC, Intel Xeon).", "HSE06 single point in VASP, 4 runs (164 atoms): 1,474 to 2,266 s each on 16 vCPUs (AMD EPYC)."]}